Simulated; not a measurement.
{"formula": "Ge(TeO3)2", "space_group": "P2_1/c", "property": "Bader charges", "method": {"name": "r²SCAN, with Bader's analysis of the density", "program": "our DFT code", "known_error": "In our tests on over 100 crystals, our DFT code's and VASP's mean charges of an element differed by 0.01 e in the median, and by about 0.3 e at most, in perchlorates, where our DFT code's match a calculation with all the electrons."}, "notes": ["A Bader charge is not an oxidation state: in a salt it's usually smaller, and in an alloy it also counts how the atoms share the space.", "Our own script averages the atoms' charges, and gives any maximum of the density on a bond between two like atoms of a non-metal or metalloid to those atoms.", "The values leave out spin–orbit coupling.", "The remaining notes are on the crystal's structure and ground state.", "The gap in r²SCAN is typically 20 to 30% too narrow, by our tests."], "structure": {"cell": {"a": 5.248, "b": 7.131, "c": 8.951, "beta": 124.49}, "sites": [["Ge", "2a", 0, 0, 0], ["Te", "4e", 0.3001, 0.1566, 0.7804], ["O", "4e", 0.1867, 0.0877, 0.2384], ["O", "4e", 0.274, 0.7076, 0.588], ["O", "4e", 0.2884, 0.1475, 0.9888]], "relaxed_in": "r²SCAN", "starting_structure": "a measured one from the Crystallography Open Database"}, "values": {"mean_charges_e": {"Ge": 2.57, "Te": 2.42, "O": -1.23}, "mean_basin_volumes_Å3": {"Ge": 5.9, "Te": 19.9, "O": 15.3}}, "ground_state": {"method": "r²SCAN", "program": "our DFT code", "energy_above_hull_meV_per_atom": 0, "magnetic_order": "none"}, "run_times": {"this_property": ["Our DFT code, r²SCAN single point with Bader charges (18 atoms, 144 k-points): 6 s on 16 vCPUs (AMD EPYC)."]}}